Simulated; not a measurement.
{"formula": "ScCuIn", "space_group": "P-62m", "property": "plasma frequency and Fermi velocity", "method": {"name": "r²SCAN", "program": "The DFT code and BoltzTraP2 26.3.1", "known_error": "In our tests on 28 metals, its plasma frequencies missed the measured ones by 13% in the median and were mostly too high, most of all in the magnets Fe and FeSn, at 1.7 and 2.6 times the measured."}, "notes": ["BoltzTraP2 interpolated the bands from 294 irreducible k-points. The sums over the Fermi surface are at 300 K, without spin–orbit coupling. The plasma frequency is Drude's, unscreened. All electrons are taken to have one mean free path λ, which isn't calculated. Correlations that make electrons heavier are left out."], "caution": "Some of these results are doubtful; see the notes after them.", "values": {"plasma_frequency_eV": 3.2, "rms_fermi_velocity_1e5_m_per_s": 4.69, "resistivity_times_mean_free_path_1e-16_ohm_m2": 24.3, "lowest_plasma_frequency_eV": 1.45, "highest_plasma_frequency_eV": 5.15, "resistivity_times_mean_free_path_along_best_axis_1e-16_ohm_m2": 10.1, "resistivity_times_mean_free_path_along_worst_axis_1e-16_ohm_m2": 81.2}, "structure": {"cell": {"a": 7.36, "c": 3.531}, "sites": [["Sc", "3f", 0.3998, 0, 0], ["Cu", "1a", 0, 0, 0], ["Cu", "2d", "1/3", "2/3", 0.5], ["In", "3g", 0.7312, 0, 0.5]], "relaxed_in": "r²SCAN", "starting_structure": "a calculated one from the Open Quantum Materials Database"}, "ground_state": {"method": "r²SCAN", "program": "dft", "energy_above_hull_meV_per_atom": 0, "magnetic_order": "none"}, "notes_on_the_results": {"notes": ["The plasma frequency is 1.45 eV in the ab plane and 5.15 along c, with a root mean square of 3.20. On their own k-mesh, these sums have 0.33 states per eV and atom at the Fermi level.", "The resistivity times λ is 81.2 × 10⁻¹⁶ Ω m² in the ab plane and 10.1 along c, with a harmonic mean of 24.3.", "Its free electrons move almost only along one direction. Such a metal often opens a gap by a Peierls distortion, which needs a larger cell or less symmetry than the relaxation allows.", "The remaining notes are on the crystal's structure and ground state.", "Learned potentials relaxed some other structures of this formula and put them higher, and DFT didn't calculate them, so one may still be lower."]}, "run_times": {"this_property": ["r²SCAN single point with band energies, 2 runs (9 atoms, 297 k-points): 23 s (bands at 56 k-points) and 34 s (bands at 120 k-points) on 4 vCPUs (AMD EPYC).", "r²SCAN single point with band energies, 3 runs (9 atoms, 297 k-points): from 18 s (bands at 294 k-points) to 27 s (bands at 320 k-points) on 16 vCPUs (AMD EPYC), summing to 66 s.", "BoltzTraP2, band interpolation and Boltzmann transport, 3 runs (9 atoms, 6 bands): from 5 s (56 irreducible k-points) to 6 s (294 irreducible k-points) on 4 vCPUs (AMD EPYC), summing to 16 s.", "Together these used 22 vCPU-minutes."]}}